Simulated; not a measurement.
{"formula": "Zr2Ni", "space_group": "I4/mcm", "property": "the elastic constants, and the bulk, shear and Young's moduli", "method": {"name": "small strains, starting from the crystal as relaxed in MS2", "program": "VASP 6.6.1", "run_in": "MS2", "as_run": ["VASP strained the relaxed crystal, in MS2."], "in_general": "The cell is strained slightly along each independent direction, its atoms are relaxed, and the elastic constants are read from the stresses, in the ground state's own method and magnetic order. The moduli are Hill's means for a dense polycrystal at 0 K. They say how a perfect crystal gives at first, and nothing of when it yields or breaks. Our DFT code, VASP or ABINIT gives the forces and stresses, and our own scripts fit the constants to them. Outside our DFT code they also relax the atoms, and they correct VASP's stress for its cutoff."}, "notes": ["VASP strained the relaxed crystal, in MS2."], "caution": "Some of these results are doubtful; see the notes after them.", "structure": {"cell": {"a": 6.452, "c": 5.204}, "sites": [["Zr", "8h", 0.1639, 0.6639, 0], ["Ni", "4a", 0, 0, 0.25]], "relaxed_in": "MS2", "starting_structure": "a measured one from the Crystallography Open Database"}, "values": {"bulk_modulus_in_GPa": 126, "shear_modulus_in_GPa": 24, "Young's_modulus_in_GPa": 66}, "notes_on_the_results": {"notes": ["Elastic constants in GPa (atoms relaxed under strains of about 2%, x along a and y in the plane of a and b): C₁₁ = 174, C₁₂ = 136, C₁₃ = 88.5, C₃₃ = 172, C₄₄ = 30.4, C₆₆ = 8.4.", "A polycrystal, by Hill's mean: bulk modulus 126 GPa, shear modulus 23.5 GPa, Young's modulus 66.4 GPa, Poisson's ratio 0.41. The crystal is so anisotropic that the mean is only a rough guide, since Reuss's and Voigt's bounds put the shear modulus between 19.4 and 27.6 GPa."]}, "run_times": {"this_calculation": ["The learned potential PET-OMat, finite-difference Hessian to precondition DFT's relaxation, 4 runs (6 atoms): 9 to 10 s each on 4 vCPUs (AMD EPYC), summing to 39 s.", "VASP, MS2 relaxation in a fixed cell for the elastic constants, 4 runs (6 atoms, 13×13×13 k-mesh): from 17 min (3 steps) to 62 min (7 steps) on 32 vCPUs, summing to 2.0 h.", "Together these used 65 vCPU-hours."]}}